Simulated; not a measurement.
{"reaction": "SnMe3Cl → SnMe2Cl + Me", "what": "Loss of Me from chlorotrimethyltin as a radical, in the gas", "ligands": {"Me": "methyl"}, "about": "Each species is calculated as one uncharged molecule in vacuum, in its lowest form found, whatever its form in a real solid, liquid or vapour. Molecules are chosen to fill series, and some have never been made.", "series": ["Loss of Me from MMe3Cl as a radical, in the gas", "Loss of X from SnClX3 as a radical, in the gas", "Loss of Me from SnMe3Z as a radical, in the gas", "Loss of Me from SnMeₙCl₄₋ₙ as a radical, in the gas"], "method": {"program": "Our DFT code, in Gaussian basis sets, with all electrons and scalar relativity (X2C).", "structures": "Shapes, conformers and spins were searched with the learned potential OrbMol-v2. The lowest few of each spin were then relaxed in PBE0-D3(BJ), which also gave the harmonic vibrations. That used x2c-TZVPPall on C and H, and the energies' basis on other atoms.", "energies": "Single points on those structures, each with a search for lower electronic states, in x2c-TZVPPall (quadruple zeta from K on) with added diffuse functions, and with no counterpoise correction. Open shells are unrestricted, and so is a singlet where that lowers it. Each species has the spin that is lowest in ωB97M-V, which is the main method. ωB97M(2) is a double hybrid.", "CCSD(T)": "On restricted Hartree–Fock orbitals, in x2c-TZVPPall, plus MP2's change on going to x2c-QZVPPall with added diffuse functions. Hf to Hg instead have cc-pwCVTZ-PP and cc-pwCVQZ-PP, with core potentials. The valence is correlated, with any shells just under it, and the rest is frozen. It isn't extrapolated to a complete basis.", "ωB97M-V in PySCF": "A repeat in a second code, PySCF, on the same structures, in def2-TZVPPD, which has core potentials beyond Kr and otherwise no relativity.", "thermal_terms": "An ideal gas at 1 bar, of rigid rotors with PBE0-D3(BJ)'s unscaled harmonic vibrations. The entropy of modes under about 100 cm⁻¹ is damped by Grimme's formula. Only one conformer counts, so entropies and free energies of floppy molecules are rough. All the methods share these terms, and the spin–orbit shift.", "charges_and_bond_orders": "Intrinsic charges and spin populations come from our DFT code's own form of intrinsic atomic orbitals, and bond orders are Wiberg–Mayer indices in similar orbitals.", "spin_orbit_coupling": "Its shift is that of self-consistent two-component PBE0, in a triple-zeta basis with spin–orbit core potentials on heavy atoms. A light degenerate radical has its first-order lowering instead, and a free F, Cl or Br atom has its hydride's shift plus that lowering (an atom's from our DFT code's built-in PBE atom)."}, "check_against_measurements": "On 36 measured main-group bond enthalpies (nearly all to H, halogens or alkyls, and none of them to Ga or In), ωB97M-V is off by a mean of 10 kJ/mol (3.1%), and passes the marks that were set beforehand. Its changes between like molecules are 18% off, and 40 of the 40 clear ones have the right sign. The other methods' mean errors are PBE0-D3(BJ) 4.7% on 39, r²SCAN-D4 5.4% on 39, ωB97M(2) 3.3%, CCSD(T) 3.3% on 38. Cases that the two ωB97M functionals were probably fitted to don't count for those.", "check_of_the_search": "Of 139 random reactions that were searched again, with 2.5 times the effort and other random starts, 0 of 263 species and 2 of 32 saddles came out over 4 kJ/mol lower. The largest fall in a barrier was 41 kJ/mol (13%). The reaction enthalpies moved by a mean of 0.1 kJ/mol (0.04%). That leaves out 1 whose repeat hadn't ended.", "products_less_reactants": {"enthalpy_at_298_K_kJ_per_mol": {"ωB97M-V": 291.1, "PBE0-D3(BJ)": 281.3, "r²SCAN-D4": 261.8, "ωB97M(2)": 296.6, "CCSD(T)": 292.2, "ωB97M-V in PySCF": 290.6}, "agreement": "The 6 values agree on its sign. They span 35 kJ/mol, or 12% of ωB97M-V's.", "its_parts_kJ_per_mol": {"ωB97M-V electronic energy": 305.9, "spin–orbit shift": -0.2, "PBE0-D3(BJ) zero-point energy": -18.7, "heating to 298 K": 4.1}, "PBE0-D3(BJ)_entropy_at_298_K_J_per_mol_K": 164, "ωB97M-V_Gibbs_energy_at_1_bar_kJ_per_mol": {"298 K": 242, "500 K": 208, "700 K": 173}, "D3(BJ)_dispersion's_part_of_PBE0's_value_kJ_per_mol": 7.0}, "the_broken_bond_in_PBE0-D3(BJ)": {"ligand": "Me", "distances_Å": {"Sn–C": 2.135}, "bond_order": 0.87, "relaxed_force_constant_N_per_m": 219, "ligand's_intrinsic_charge_e": -0.27, "ligand's_Bader_charge_e": -0.35, "electronic_energy_to_part_the_unrelaxed_fragments_kJ_per_mol": 327, "their_relaxation_afterwards_kJ_per_mol": {"the rest": -1, "the ligand": -31}}, "ceilings_on_the_rate": {"method": "A rough ceiling, as no path was searched: the equilibrium constant, times the rate at which the two products would rejoin if every collision of hard spheres 5 Å across did so, and at most kT/h. A barrier to rejoining, a change of spin or the need to line up makes the real rate lower, perhaps by powers of ten. It's the forward rate alone, in the high-pressure limit, so a small molecule at a reactor's pressure can be far slower, and a surface far faster. The rates aren't checked against measurements, and an error of 10 kJ/mol changes one 8-fold at 300 °C. The methods share their entropies, whose error can be tenfold too, and isn't in the spread.", "200 °C": {"log10_of_the_rate_per_s": {"ωB97M-V": -13.4, "PBE0-D3(BJ)": -12.3, "r²SCAN-D4": -10.2, "ωB97M(2)": -14.0, "CCSD(T)": -13.5}, "spread_across_methods_in_powers_of_ten": 3.8, "in_ωB97M-V": {"set_by": "the products' parting", "ΔH_kJ_per_mol": 291, "log10_of_the_prefactor_of_exp(−ΔH/RT)_per_s": 18.7}}, "300 °C": {"log10_of_the_rate_per_s": {"ωB97M-V": -7.8, "PBE0-D3(BJ)": -6.9, "r²SCAN-D4": -5.1, "ωB97M(2)": -8.3, "CCSD(T)": -7.9}, "spread_across_methods_in_powers_of_ten": 3.2, "in_ωB97M-V": {"set_by": "the products' parting", "ΔH_kJ_per_mol": 291, "log10_of_the_prefactor_of_exp(−ΔH/RT)_per_s": 18.7}}, "400 °C": {"log10_of_the_rate_per_s": {"ωB97M-V": -3.9, "PBE0-D3(BJ)": -3.1, "r²SCAN-D4": -1.6, "ωB97M(2)": -4.3, "CCSD(T)": -4.0}, "spread_across_methods_in_powers_of_ten": 2.7, "in_ωB97M-V": {"set_by": "the products' parting", "ΔH_kJ_per_mol": 290, "log10_of_the_prefactor_of_exp(−ΔH/RT)_per_s": 18.6}}}, "species": [{"species": "SnMe3Cl", "name": "chlorotrimethyltin", "formula": "C3H9ClSn", "spin": "singlet", "starts_relaxed": {"by the learned potential": 16, "by DFT, until clearly higher": 1}, "in_PBE0-D3(BJ)": {"bonds_to_the_centre": [{"ligand": "Me", "count": 3, "distances_Å": {"Sn–C": 2.134}, "bond_order": 0.87, "relaxed_force_constant_N_per_m": 219, "ligand's_intrinsic_charge_e": -0.27}, {"ligand": "Cl", "count": 1, "distances_Å": {"Sn–Cl": 2.362}, "bond_order": 0.78, "relaxed_force_constant_N_per_m": 195, "ligand's_intrinsic_charge_e": -0.45}], "angles_degrees": {"C–Sn–C": [114], "C–Sn–Cl": [105]}, "centre's_charge_e": {"intrinsic": 1.25, "Bader": 1.7}, "dipole_moment_D": 3.38, "highest_filled_level_eV": -7.9, "orbital_gap_eV": 7.35, "zero_point_energy_kJ_per_mol": 286.6, "entropy_at_298_K_J_per_mol_K": 405, "strongest_harmonic_infrared_bands_[cm⁻¹,km/mol]": [[349, 52], [546, 53], [725, 22], [792, 165], [3065, 19]], "atoms_Å": "Sn 0.000 0.000 0.000; C -1.823 0.195 -1.092; H -2.668 0.275 -0.407; H -1.962 -0.677 -1.730; H -1.781 1.088 -1.715; C 0.505 1.733 1.140; H 0.535 2.602 0.485; H 1.485 1.597 1.596; H -0.234 1.900 1.924; C 0.150 -1.824 1.098; H -0.579 -1.839 1.909; H -0.036 -2.666 0.433; H 1.152 -1.914 1.515; Cl 1.682 -0.149 -1.652"}}, {"species": "SnMe2Cl", "name": "chlorodimethyltin", "formula": "C2H6ClSn", "spin": "doublet", "⟨S²⟩_in_ωB97M-V": 0.753, "starts_relaxed": {"by the learned potential": 16, "by DFT, until clearly higher": 1}, "in_PBE0-D3(BJ)": {"bonds_to_the_centre": [{"ligand": "Me", "count": 2, "distances_Å": {"Sn–C": 2.16}, "bond_order": 0.9, "relaxed_force_constant_N_per_m": 188, "ligand's_intrinsic_charge_e": -0.24}, {"ligand": "Cl", "count": 1, "distances_Å": {"Sn–Cl": 2.368}, "bond_order": 0.84, "relaxed_force_constant_N_per_m": 190, "ligand's_intrinsic_charge_e": -0.42}], "angles_degrees": {"C–Sn–C": [112], "C–Sn–Cl": [103]}, "centre's_charge_e": {"intrinsic": 0.91, "Bader": 1.26}, "centre's_intrinsic_spin_population": 0.72, "dipole_moment_D": 3.22, "highest_filled_level_eV": -6.03, "orbital_gap_eV": 2.85, "zero_point_energy_kJ_per_mol": 189.8, "entropy_at_298_K_J_per_mol_K": 375, "strongest_harmonic_infrared_bands_[cm⁻¹,km/mol]": [[343, 56], [490, 11], [513, 25], [741, 26], [784, 37]], "atoms_Å": "Sn 0.000 0.000 0.000; C -1.422 -0.080 -1.624; H -1.840 -1.081 -1.699; H -0.936 0.192 -2.560; H -2.215 0.633 -1.394; C 0.706 2.010 0.354; H 1.292 2.354 -0.497; H 1.313 2.033 1.257; H -0.171 2.645 0.485; Cl -1.326 -0.455 1.909"}}, {"species": "Me", "name": "methyl radical", "formula": "CH3", "smiles": "[CH3]", "spin": "doublet", "⟨S²⟩_in_ωB97M-V": 0.753}], "run_times": ["search over shapes, conformers and spins, with the learned potential OrbMol-v2, 3 runs (4 to 14 atoms): 14 to 59 s each on 4 vCPUs (AMD EPYC).", "PBE0-D3(BJ) relaxations and vibrations, in our DFT code (14 atoms): 53 s on 8 vCPUs (AMD EPYC).", "single points in four functionals, with PBE0's charges and bond orders, in our DFT code (14 atoms): 64 s on 8 vCPUs (AMD EPYC).", "PBE0-D3(BJ) relaxations and vibrations, in our DFT code, 2 runs (4 to 10 atoms): 14 to 173 s each on 4 vCPUs (AMD EPYC, Intel Xeon).", "single points in four functionals, with PBE0's charges and bond orders, in our DFT code, 2 runs (4 to 10 atoms): 15 to 60 s each on 4 vCPUs (AMD EPYC).", "PBE0 single points without and with spin–orbit coupling, in our DFT code, 3 runs (4 to 14 atoms): 3 to 42 s each on 4 vCPUs (AMD EPYC).", "CCSD(T) in a triple-zeta basis, and MP2 in a quadruple-zeta one, in our DFT code, 2 runs (10 to 14 atoms): 43 to 74 s each on 16 vCPUs (AMD EPYC).", "CCSD(T) in a triple-zeta basis, and MP2 in a quadruple-zeta one, in our DFT code (4 atoms): 4 s on 4 vCPUs (AMD EPYC).", "PBE0-D3(BJ) single points of the two unrelaxed fragments, in our DFT code (10 atoms): 9 s on 4 vCPUs (AMD EPYC)."]}